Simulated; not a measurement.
{"formula": "Au4SiBi", "space_group": "Cmcm", "property": "optical response and colour of a metal", "method": {"name": "r²SCAN", "program": "dft", "known_error": "In our tests on 21 metals, its reflectance near 633 nm missed the measured one by 4 percentage points in the median, but by 19 to 28 in copper, TiN and AuAl₂, and in an earlier test by 38 in VN."}, "notes": ["The spectrum is that of independent particles, without local fields or spin–orbit coupling. The free electrons' damping isn't calculated, but taken as 0.1 eV. The transitions between bands are smeared by 0.1 eV, and their lifetimes, which would smooth peaks and dips, are left out.", "A reflectance is a flat surface's at normal incidence, and the colour is that of its mirror reflection in daylight. They and ε are means over polarisations. The film is free-standing and has that mean ε, and the sunlight is AM1.5G. The sphere is far smaller than the wavelength, and a value for a range is a mean over photon energy.", "r²SCAN puts the filled d bands of Au too high, so any transitions from them begin too low, in a true metal by some tenths of an eV.", "The lowest plasmon is taken as the first energy at which ε₁ rises through zero with an ε₂ under 2, or under 5 if that zero is sharp. The strongest peak of energy loss can lie far higher. Over 8 eV ε₁ often grazes zero, so the plasmon can be many eV wide, and another zero could have counted. Its energy hasn't been tested against measurement."], "values": {"unscreened_plasma_energy_of_free_electrons_eV": 4.5, "least_unscreened_plasma_energy_over_polarisations_eV": 3.94, "polarisation_of_plasmon_and_onset": "along a", "lowest_plasmon_eV": 11.21, "interband_onset_eV": null, "reflectance_percent": {"450 nm": 61, "550 nm": 64, "633 nm": 64, "650 nm": 65}, "permittivity_at_633_nm": {"ε1": -8.2, "ε2": 26}, "interband_ε2": {"0.5 eV": 51, "0.75 eV": 58, "1 eV": 45, "1.25 eV": 41, "1.5 eV": 34, "2 eV": 25, "3 eV": 12, "5 eV": 5.9}, "plasmonic_quality_−ε1/ε2_at_633_nm": 0.32, "colour_CIELAB": {"L*": 84, "a*": 0, "b*": 3, "C*": 3}, "sunlight_absorbed_by_an_opaque_piece_percent": 35, "daylight_through_a_10_nm_film_percent": 19, "width_of_hyperbolic_range_eV": 0.0, "absorption_of_a_small_sphere_in_water_um2_per_um3": {"400 to 700 nm": 15, "700 to 1350 nm": 3.8}, "mean_interband_ε2_from_800_to_2500_nm": 46}, "structure": {"cell": {"a": 4.5, "b": 19.978, "c": 5.623}, "sites": [["Au", "4a", 0, 0, 0], ["Au", "4c", 0, 0.4423, 0.25], ["Au", "8f", 0, 0.2074, 0.0026], ["Si", "4c", 0, 0.8917, 0.25], ["Bi", "4c", 0, 0.6384, 0.25]], "relaxed_in": "r²SCAN", "starting_structure": "a calculated one from the Alexandria database"}, "ground_state": {"method": "r²SCAN", "program": "dft", "energy_above_hull_meV_per_atom": 72, "magnetic_order": "none"}, "notes_on_the_results": {"notes": ["The free electrons' plasma energy is 4.50 eV (5.2 along a, 3.9 along b and 4.2 along c). The plasmon is given for light polarised along a, where the crystal conducts best. With the transitions between bands, the lowest plasmon lies at 11.21 eV, where that polarisation's ε₁ rises through zero and ε₂, with the free electrons' part, is 1.4.", "For light polarised along a, the ε₂ of the transitions between bands is already over 1 at 0.3 eV, the lowest energy that is looked at, so no onset is given. A clear window, in which it stays under 1 just above the plasmon, is looked for only where the plasmon lies under 5 eV.", "At 633 nm, depending on the polarisation, it reflects 66% along a, 66% along b and 62% along c, a contrast of 4 points.", "The absorption of a small sphere of it in water has no strong, clear peak between 0.5 and 5 eV, but rises to 88 μm² per μm³ by 5 eV. The sphere's plasmon needs ε₁ near −3.5 and a small ε₂.", "From 0.61 eV to 0.80 eV, ε₁ is negative for one polarisation and positive for another. But to count as hyperbolic it has to be larger in size than ε₂ in both, and no such range is 0.05 eV wide. Within that stretch it comes nearest at 0.72 eV, where ε is −21 + 54i along a, 7.9 + 69i along b and 1.2 + 61i along c.", "The remaining notes are on the crystal's structure and ground state.", "Spin–orbit coupling takes the ground state's density of states at the Fermi level from 0.30 to 0.36 per eV per atom."]}, "run_times": {"this_property": ["r²SCAN single point with independent-particle optics (12 atoms, 280 k-points, 140-point k-mesh for the optics, 168 bands, k·p interpolation between the k-points): 2.6 min on 4 vCPUs (Intel Xeon)."]}}